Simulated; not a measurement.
{"formula": "Ca2Zn6Ga", "space_group": "P-3m1", "property": "surface energy and work function", "of": {"face": "(1 0 -1 0)", "termination": "Zn, with Ca at 0.09 Å beneath it as cut"}, "method": {"name": "r²SCAN on a slab", "program": "dft", "known_error": "In our r²SCAN tests, work functions were 0.2 eV too low on average and up to 0.7 (37 faces of 16 crystals), and five elements' mean surface energies within 21% of measurement; compounds' are untested."}, "notes": ["The surface stress is rough: in our test on one face of a metal, it went from 0.8 to 1.9 N/m with the mesh and the thickness.", "The cut breaks 23.6 Ca–Zn (3.08 to 3.50 Å), 11.8 Zn–Zn (2.64 Å), 5.9 Ca–Ca (3.62 Å) and 5.9 Ca–Ga (3.34 Å) bonds per nm², for the two new faces together.", "The slab is bare and stoichiometric. A learned potential (PET-OMat) chose its cut and starting positions, from which r²SCAN relaxed it. A reconstruction may have been missed, and no other thickness was tried."], "structure": {"cell": {"a": 5.606, "c": 6.048}, "sites": [["Ca", "2d", "1/3", "2/3", 0.1348], ["Zn", "6i", 0.1762, 0.8238, 0.6563], ["Ga", "1a", 0, 0, 0]], "relaxed_in": "r²SCAN", "starting_structure": "a calculated one from the Alexandria database", "slab": {"atoms": 27, "thickness_A": 14.6, "surface_cell": {"a": 5.61, "b": 6.05, "gamma": 90.0}}}, "values": {"surface_energy_J_per_m2": 0.75, "work_function_eV": 2.89, "tensile_surface_stress_averaged_over_directions_N_per_m": -0.7, "outer_atoms_move_out_from_slab_middle_A": {"Zn": -0.69}}, "ground_state": {"method": "r²SCAN", "program": "dft", "energy_above_hull_meV_per_atom": 63, "magnetic_order": "none"}, "run_times": {"this_property": ["The learned potential PET-OMat, first guess at the structure, which DFT may not use (9 atoms): 10 s on 4 vCPUs (AMD EPYC).", "The learned potential PET-OMat, screening and relaxations of candidate slabs, 3 runs (at most 112 atoms): from 51 s (1 face) to 5.0 min (13 faces) on 16 vCPUs, summing to 6.9 min.", "r²SCAN relaxation in a fixed cell, 4 runs (cell with vacuum): from 34 s (27 atoms, 49 k-points, 5 steps) to 84 s (54 atoms, 28 k-points, 6 steps) on 16 vCPUs, summing to 3.9 min.", "r²SCAN single point, 7 runs: from 19 s (27 atoms, 90 k-points, cell with vacuum) to 3.0 min (54 atoms, 60 k-points, cell with vacuum) on 16 vCPUs, summing to 8.3 min.", "Together these used 5.1 vCPU-hours.", "These runs were for 4 cuts of its faces together."]}}